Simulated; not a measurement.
{"formula": "HgIn2S4", "space_group": "Fd-3m", "property": "the gap and the moments in a hybrid functional", "method": {"name": "a hybrid functional, starting from the crystal as relaxed in r²SCAN", "program": "dft", "settings": {"hybrid": "r2SCAN0"}, "run_in": "r²SCAN0", "as_run": ["The DFT code calculated the crystal as relaxed in r²SCAN, with no atom moved, in r²SCAN0, which has 25% exact exchange at every range, with the rest of exchange and correlation from r²SCAN."], "in_general": "Bands and any moments are made self-consistent in the hybrid from the ground state's magnetic order, with atoms held and without spin–orbit coupling. The less a crystal screens, the more exact exchange it needs. In our tests against 125 nonmagnetic solids' measured gaps, HSE06 was mostly nearer where PBE0 gave under 5 eV, which averaged 0.5 too wide. PBE0 was nearer above. Beyond 6.5 eV both fell short. The DFT code gives the levels and the moments, and our own scripts find the band edges among them."}, "notes": ["The DFT code calculated the crystal as relaxed in r²SCAN, with no atom moved, in r²SCAN0, which has 25% exact exchange at every range, with the rest of exchange and correlation from r²SCAN."], "values": {"band_gap_by_r²SCAN0_in_eV": 2.34}, "structure": {"origin_choice": 2, "cell": {"a": 10.943}, "sites": [["Hg", "8a", 0.125, 0.125, 0.125], ["In", "16d", 0.5, 0.5, 0.5], ["S", "32e", 0.2601, 0.2601, 0.2601]], "relaxed_in": "r²SCAN", "starting_structure": "a measured one from the Crystallography Open Database"}, "notes_on_the_results": {"notes": ["Band gap (r²SCAN0): 2.34 eV, indirect, from a point near k = (0.56, 0.56, 0) to Γ. The least direct gap is 2.61 eV, at Γ. r²SCAN's own gap is 0.93 eV, and its least direct gap is 1.20 eV. Here k is in the reciprocal axes of the conventional cell."]}, "run_times": {"this_calculation": ["r²SCAN0 single point (14 atoms, 4×4×4 k-mesh): 29 s on 16 vCPUs (Intel Xeon).", "r²SCAN0 single point with band energies (14 atoms, 4×4×4 k-mesh, bands at 1 k-point): 54 s on 16 vCPUs (Intel Xeon).", "Together these used 22 vCPU-minutes."]}}